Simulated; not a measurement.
{"formula": "CsI", "space_group": "Pm-3m", "property": "the elastic constants, and the bulk, shear and Young's moduli, in HSE06", "method": {"name": "small strains in HSE06, starting from the crystal as relaxed in HSE06", "program": "dft", "run_in": "HSE06", "as_run": ["The DFT code strained the relaxed crystal in HSE06. Its stresses are corrected for a coarse k-mesh by runs of r²SCAN."], "in_general": "The crystal is relaxed in HSE06, with D3 dispersion if its ground state is in HSE06+D3 or has layers, chains or molecules, and strained slightly along each independent direction, in its magnetic order. Each cell's atoms are relaxed on a coarse k-mesh, and r²SCAN's change of stress on a fine one corrects for that, except in magnetic, correlated or nearly gapless insulators. The moduli are Hill's means at 0 K. The DFT code relaxes the crystal and each strained cell's atoms, and gives the stresses. Our own scripts combine them and fit the constants."}, "notes": ["The DFT code strained the relaxed crystal in HSE06. Its stresses are corrected for a coarse k-mesh by runs of r²SCAN."], "structure": {"cell": {"a": 4.648}, "sites": [["Cs", "1a", 0, 0, 0], ["I", "1b", 0.5, 0.5, 0.5]], "relaxed_in": "HSE06", "starting_structure": "a measured one from the Crystallography Open Database"}, "values": {"bulk_modulus_in_HSE06_in_GPa": 10, "shear_modulus_in_HSE06_in_GPa": 6, "Young's_modulus_in_HSE06_in_GPa": 15}, "notes_on_the_results": {"notes": ["Elastic constants in GPa (atoms relaxed under strains of about 1%): C₁₁ = 21.9, C₁₂ = 4.2, C₄₄ = 4.4.", "A polycrystal, by Hill's mean: bulk modulus 10.1 GPa, shear modulus 5.9 GPa, Young's modulus 14.7 GPa, Poisson's ratio 0.26.", "Held at the hybrid's lattice and not its own, and with its atoms relaxed, r²SCAN gives a bulk modulus of 10.7 GPa and a shear modulus of 6.7 GPa."]}, "run_times": {"this_calculation": ["r²SCAN relaxation in a fixed cell for the elastic constants, 3 runs (2 atoms, 256 k-points, 1 step): 2 to 4 s each on 4 vCPUs (Intel Xeon), summing to 10 s.", "HSE06 relaxation in a fixed cell for the elastic constants, 2 runs (2 atoms, 32 k-points, 1 step): 6 s each on 16 vCPUs (Intel Xeon).", "r²SCAN single point for the elastic constants, 4 runs (2 atoms): from 1 s (32 k-points) to 3 s (256 k-points) on 4 vCPUs (Intel Xeon), summing to 7 s.", "Together these used 4.3 vCPU-minutes."]}}